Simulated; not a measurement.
{"formula": "AgCu3S2", "space_group": "Ibam", "property": "orbital make-up of the electronic states", "method": {"name": "r²SCAN, with Löwdin's projections of the states", "program": "our DFT code", "known_error": "In our tests on 61 crystals, our DFT code and VASP agreed within 0.05 eV on a centre and 1 point on a share nine times in ten, but another choice of orbitals often changes a share by 10 to 60% of itself, and typically moves a centre by 0.1 eV, or by 0.3 for an early metal's d and 0.7 for a metal's p."}, "notes": ["Our DFT code projects the states on free atoms' orbitals, made orthogonal by Löwdin's method, and our own script averages over energy, so counts and shares are approximate.", "A shell's centre is the mean energy of the middle 80% of its filled states, over all its element's atoms, and its marks are the means around their 10% and 90% points. Its count includes its share of the bonds, so a formally empty shell has one too.", "Energies are from the valence-band top, and states are counted down to −12 eV, or −17 for S 3p. A shell may have gaps between its marks, so its centre is a mean and needn't be a level. Weight in a distant band can pull a mark far out, and the centre too.", "The shares of the highest filled and the lowest empty state are means over any states that are degenerate with them. Those within 0.3 eV can differ, since a flatter band nearby can outweigh that state.", "The remaining notes are on the crystal's structure and ground state.", "r²SCAN puts Cu's and Ag's filled d levels too high, so such a compound's gap is typically 0.6 to 1.1 eV too narrow, and can close."], "caution": "Some of these results are doubtful; see the notes after them.", "values": {"filled_shells": {"Ag 4d": {"electrons_per_atom": 9.9, "centre_eV": -3.75, "lower_mark_eV": -5.1, "upper_mark_eV": -2.2}, "Cu 3d": {"electrons_per_atom": 9.7, "centre_eV": -1.9, "lower_mark_eV": -3.4, "upper_mark_eV": -1.1}, "S 3p": {"electrons_per_atom": 5.0, "centre_eV": -4.03, "lower_mark_eV": -5.9, "upper_mark_eV": -0.8}}, "shares_within_0.3_eV_of_the_valence_band_top_percent": {"Cu 3d": 38, "S 3p": 38, "Ag 4d": 11, "the rest": 12}, "shares_within_0.3_eV_of_the_conduction_band_bottom_percent": {"S 3p": 5, "Cu 3d": 2, "Ag 4d": 1, "the rest": 91}, "shares_of_the_highest_filled_state_percent": {"S 3p": 39, "Cu 3d": 37, "Ag 4d": 11, "the rest": 13}, "shares_of_the_lowest_empty_state_percent": {"S 3p": 4, "Ag 4d": 2, "the rest": 94}}, "structure": {"cell": {"a": 7.308, "b": 9.159, "c": 6.811}, "sites": [["Ag", "4a", 0, 0, 0.25], ["Cu", "4d", 0.5, 0, 0], ["Cu", "8e", 0.25, 0.25, 0.25], ["S", "8j", 0.2428, 0.1091, 0]], "relaxed_in": "r²SCAN", "starting_structure": "a calculated one from the Alexandria database"}, "ground_state": {"method": "r²SCAN", "program": "our DFT code", "energy_above_hull_meV_per_atom": 92, "magnetic_order": "none"}, "notes_on_the_results": {"notes": ["The rest of the states lies in shells that aren't named, such as most elements' outer s, or in no orbital, as between the atoms. At the conduction-band bottom it is so large that the named shells are a poor description. Most metals' empty p shells aren't projected on, so their neighbours' counts and shares take in part of that weight."]}, "run_times": {"this_property": ["Our DFT code, r²SCAN single point with density of states (12 atoms, 6×6×6 k-mesh, 11×11×11 k-mesh for the density of states): 28 s on 16 vCPUs (AMD EPYC)."]}}